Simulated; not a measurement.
{"formula": "Na2CaNpO4", "space_group": "P2/m", "property": "orbital make-up of the electronic states", "method": {"name": "r²SCAN+U (U = 1 eV on Np), with Löwdin's projections of the states", "program": "dft", "known_error": "We haven't tested it with a U on an f shell, and without a U another choice of orbitals often changes a share by 10 to 60% of itself, and typically moves a centre by 0.1 eV, or by 0.3 for an early metal's d and 0.7 for a metal's p."}, "notes": ["The DFT code projects the states on free atoms' orbitals, made orthogonal by Löwdin's method, and our own script averages over energy, so counts and shares are approximate.", "A shell's centre is the mean energy of the middle 80% of its filled states, over all its element's atoms, and its marks are the means around their 10% and 90% points. Its count includes its share of the bonds, so a formally empty shell has one too.", "What a shell has below the lowest energy that is counted, as in the 2s bands of N, O and F, is left out, so its count can be short.", "Energies are from the valence-band top, and states are counted down to −12 eV. A shell may have gaps between its marks, so its centre is a mean and needn't be a level. Weight in a distant band can pull a mark far out, and the centre too.", "The U lowers the filled states of the shell that it acts on and raises the empty ones, so these figures depend on its size.", "In reality the 5f states of Np are much changed by spin–orbit coupling and by correlation, which are left out, so their figures are only a rough guide.", "The shares of the highest filled and the lowest empty state are means over any states that are degenerate with them. Those within 0.3 eV can differ, since a flatter band nearby can outweigh that state.", "The rest of the states lies in shells that aren't named, such as most elements' outer s, or in no orbital, as between the atoms. Most metals' empty p shells aren't projected on, so their neighbours' counts and shares take in part of that weight.", "The empty d shell of Ca is projected on for the shares, and not for the counts.", "The d shells of Ca and Np are wide enough to take in part of the neighbours' states, so their weight in the filled states can be too high.", "The remaining notes are on the crystal's structure and ground state.", "The ground state's moments on neptunium are the spins alone, without the orbital moments that spin–orbit coupling brings. The real moments on neptunium, and their order, may be quite different, or they may vanish.", "r²SCAN+U can choose the wrong magnetic order, or give one to a crystal that really has none."], "caution": "The crystal's structure or ground state is in some doubt; see the notes after the results.", "values": {"filled_shells": {"Np 6d": {"electrons_per_atom": 1.5, "centre_eV": -3.91, "lower_mark_eV": -4.6, "upper_mark_eV": -2.8}, "Np 5f": {"electrons_per_atom": 3.8, "centre_eV": -1.09, "lower_mark_eV": -3.2, "upper_mark_eV": -0.2}, "O 2p": {"electrons_per_atom": 5.0, "centre_eV": -3.09, "lower_mark_eV": -4.2, "upper_mark_eV": -2.1}}, "shares_within_0.3_eV_of_the_valence_band_top_percent": {"Np 5f": 79, "O 2p": 18, "Ca 3d": 1, "the rest": 1}, "shares_within_0.3_eV_of_the_conduction_band_bottom_percent": {"Np 5f": 87, "O 2p": 4, "Ca 3d": 3, "Np 6d": 3, "the rest": 3}, "shares_of_the_highest_filled_state_percent": {"Np 5f": 78, "O 2p": 21, "the rest": 1}, "shares_of_the_lowest_empty_state_percent": {"Np 5f": 88, "Ca 3d": 7, "O 2p": 2, "the rest": 2}, "other_spins_edge_below_the_valence_band_top_eV": 1.72, "other_spins_edge_above_the_conduction_band_bottom_eV": 0.37, "top_and_bottom_have_opposite_spins": false}, "structure": {"cell": {"a": 5.819, "b": 3.483, "c": 5.926, "beta": 109.18}, "sites": [["Na", "1a", 0, 0, 0], ["Na", "1f", 0, 0.5, 0.5], ["Ca", "1e", 0.5, 0.5, 0], ["Np", "1g", 0.5, 0, 0.5], ["O", "2m", 0.2872, 0, 0.7438], ["O", "2n", 0.2807, 0.5, 0.2723]], "relaxed_in": "r²SCAN+U (U = 1 eV on Np)", "starting_structure": "a calculated one from the Alexandria database"}, "ground_state": {"method": "r²SCAN+U", "program": "dft", "energy_above_hull_meV_per_atom": 9, "magnetic_order": "ferromagnetic", "kind_of_order_is_decided_in_this_method": false}, "notes_on_the_results": {"notes": ["The remaining notes are on the crystal's structure and ground state.", "The magnetic order is undecided, since the lowest states are too close to rank with confidence.", "The gap depends on the order: in r²SCAN+U and on the same k-points, another state, with opposed spins and no net moment, has a gap that is 0.34 eV wider.", "The electrons with a U may settle in several states, and this is the lowest that a search found in this cell."]}, "run_times": {"this_property": ["r²SCAN+U single point with density of states, 2 runs (8 atoms, 175 k-points, 1,600-point k-mesh for the density of states, spin-polarised): 18 to 53 s each on 16 vCPUs.", "Of these, the runs added for the analysis of the shells (methods run: r²SCAN+U) used 4.8 vCPU-minutes.", "Of these, the runs added for the analysis of the band edges (methods run: r²SCAN+U) used 14 vCPU-minutes.", "A calculation may also rest on runs that weren't added for it."]}}